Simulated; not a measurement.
{"fragment": "CCCHCO", "formula": "C4HO", "face": "Ru(10-11)", "about": "Part of a network of reactions for the thermal atomic layer deposition of Ru on itself. The slab was cut from the crystal at rev-vdW-DF2's lattice (a = 2.711, c = 4.276 Å), and is 6.5 Å thick, with its lowest 50% of atoms held. In rev-vdW-DF2 its surface energy is 10% above that of the lowest face that was tried, (0001). In rev-vdW-DF2's tests of this slab with Cl, CO and an adatom, a finer k-mesh than the energies' moved an energy of adsorption by up to 0.02 eV (1.0%), a wider cell (where the site was the same) by 0.008 eV (0.4%), and more held layers by 0.09 eV (4.8%), where the percentages are of those energies' mean size.", "method": "Plane-wave PAW DFT. rev-vdW-DF2 made the structures and vibrations, from starts that learned potentials proposed, and r²SCAN+rVV10, optB88-vdW and RPBE are single points on those structures. optB88-vdW is close kin to rev-vdW-DF2, so their agreement shows little, and RPBE has no dispersion, so it binds large fragments too weakly. A star marks what is adsorbed. Each fragment is alone in its cell on a clean face, where a film that grows is crowded and rough. Energies are electronic, with no zero-point energy unless they say so. The slab is Ru56, with its lowest 28 atoms held, in a cell of 0.93 nm² by 22.5 Å, with a dipole correction. Its k-mesh is 2×2 shifted for structures and 3×3 for energies, which are extrapolated from a Gaussian smearing of 0.2 eV. Each energy had a search for lower electronic states. rev-vdW-DF2's also tested for a magnet, and the other methods have spin only where it found one. Free molecules and solids were relaxed in rev-vdW-DF2 too, in cells and meshes of their own, and each method has one cutoff for them and the slab. Atoms count as bonded within 1.22 times the sum of their covalent radii plus 0.1 Å, and hollows of different stacking aren't told apart. Wavenumbers are with the slab held still, so by the reduced mass the stretch of a bond to one of its atoms is too low, by up to about half where that atom is much the lighter.", "search": "The learned potential PET-MAD relaxed 112 starts, which were made by docking it at random sites. It then tried 96 changes to the lowest. Another learned potential relaxed 144 more starts. DFT relaxed 5 of the proposed structures.", "known_errors": ["Against 9 binding energies of H, O and small molecules on Ru, Rh and Ir, derived from measurements, the mean absolute error was 0.33 eV (29% of the mean size) in rev-vdW-DF2, 0.49 (43%) in r²SCAN+rVV10, 0.33 (29%) in optB88-vdW and 0.29 (25%) in RPBE. In rev-vdW-DF2, all of them were too strong. RPBE's error is mostly that of NH₃ and two alkanes, which it binds too weakly or not at all. In rev-vdW-DF2, 7 differences between them of over 0.2 eV (0.61 on average) were 25% off, and 100% had the right sign. So rev-vdW-DF2 missed our pass mark (0.2 eV and 25%, with differences under 50% off and 85% right in sign). Trends between faces are barely tested. No measured case had a halogen, a precursor or a large ligand, or was on Mo or a compound.", "A random 75 early fragments were searched again, about three times as hard and from another seed. In rev-vdW-DF2 that found a state over 0.1 eV lower (3% of a mean formation energy) in 6 of them, by at most 0.8 eV. The larger ones among them had had about 50 to 65 starts on PET-MAD, where later ones have 112."], "first_starts_that_became_something_else_on_PET-MAD": {"CCHC(C)O*": 1, "CCCCO* + H*": 1}, "formation_energy_eV": {"reaction": "4 CH4(g) + H2O(g) → CCCHCO* + 8.5 H2(g)", "rev-vdW-DF2": 4.18, "r²SCAN+rVV10": 4.64, "optB88-vdW": 4.29, "RPBE": 5.88, "range": "1.70 eV, 36% of their mean size (0.46 eV without RPBE)", "signs": "agree"}, "in_rev-vdW-DF2": {"bonded": "C to 3 Ru (×2); C to 2 Ru; C to 1 Ru; O to 1 Ru", "bonds_to_the_slab_Å": {"C1–Ru(s)": [1.94, 2.02, 2.45], "C2–Ru(s)": [2.07, 2.19], "C3–Ru(s)": [2.28], "C5–Ru(s)": [2.05, 2.36, 2.46], "O6–Ru(s)": [2.08]}, "own_bonds_Å": {"C1–C2": 1.39, "C2–C3": 1.42, "C3–H4": 1.1, "C3–C5": 1.44, "C5–O6": 1.3}, "bader_charge_e": -1.22, "bader_charges_e": {"C1": -0.42, "C2": -0.27, "C3": -0.06, "H4": 0.08, "C5": 0.47, "O6": -1.02}, "work_function_eV": {"clean": 5.2, "with_it": 5.2}, "d_band_centre_of_the_bonded_atoms_when_clean_eV": -1.38, "largest_move_of_a_slab_atom_Å": 0.17, "wavenumbers_cm-1": "130 191 248 331 338 389 408 453 481 565 624 816 1043 1098 1207 1325 1418 3034", "poses_and_their_eV_above_it_on_the_structures_mesh": [["C to 4 Ru; C to 2 Ru; C to 1 Ru; C to 3 Ru; O to 1 Ru", -0.03], ["C to 3 Ru (×2); C to 2 Ru; C to 1 Ru; O to 1 Ru", 0.0], ["C to 3 Ru; C to 2 Ru (×2); O to 1 Ru", 0.11], ["C to 4 Ru; C to 2 Ru (×2); C to 1 Ru; O to 1 Ru", 0.15], ["C to 4 Ru; C to 2 Ru; C to 1 Ru (×2)", 0.23]], "structure_Å": "C1 0.00 0.00 1.01; C2 1.33 -0.04 1.40; C3 2.06 -1.08 2.04; H4 1.60 -1.73 2.79; C5 3.42 -1.26 1.64; O6 4.11 -2.28 2.05; Ru(s) 1.75 1.24 -0.17; Ru(s) -0.98 1.36 0.03; Ru(s) -0.93 -1.51 0.04; Ru(s) 1.77 -1.51 -0.17; Ru(s) 4.06 -0.09 0.08; Ru(s) 4.06 -2.92 0.07"}, "run_times": ["a search for a fragment's poses with the learned potential PET-MAD (62 atoms): 497 s on 16 vCPUs (AMD EPYC).", "relaxations with a learned potential, and not DFT (62 atoms): 17 s on one shared H100.", "rev-vdW-DF2 relaxation of a slab, 6 runs (56 to 62 atoms): 27 to 82 s each on 16 vCPUs (AMD EPYC).", "rev-vdW-DF2 single point on a slab, with a search for lower electronic states, 4 runs (56 to 62 atoms): 19 to 617 s each on 16 vCPUs (AMD EPYC).", "r²SCAN+rVV10 single point on a slab, with a search for lower electronic states, 2 runs (56 to 62 atoms): 134 to 523 s each on 16 vCPUs (AMD EPYC, Intel Xeon).", "optB88-vdW single point on a slab, with a search for lower electronic states, 2 runs (56 to 62 atoms): 45 to 101 s each on 16 vCPUs (AMD EPYC).", "RPBE single point on a slab, with a search for lower electronic states, 2 runs (56 to 62 atoms): 24 to 65 s each on 16 vCPUs (AMD EPYC, Intel Xeon).", "rev-vdW-DF2 force constants of an adsorbate by finite differences in the DFT code (62 atoms): 2,232 s on 16 vCPUs (Intel Xeon)."]}